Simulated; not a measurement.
{"formula": "La5Rh2O12", "space_group": "C2/m", "property": "magnetic ground state among collinear orders", "method": {"name": "r²SCAN", "program": "dft", "known_error": "On insulators without a U in our tests, it told rightly whether a magnet has a net moment or is an antiferromagnet in 124 of 135, missed measured ordered moments by 0.4 μB on average, and gave an order to 9 of 22 that really have none. Its competing phases and elements may have used any of our builds. Put on one zero, their energies agreed within 0.13 meV per atom in nine of ten, but about one magnetic run in fifty ended in another state."}, "notes": ["The moments are spins alone, and a site's is that within a sphere whose radius is about 0.4 of its atom's shortest bond. That holds only a third to three quarters of a 4d or 5d ion's spin.", "A label such as O2 counts that element's sites, in the structure's order."], "caution": "Some of these results are doubtful; see the notes after them.", "structure": {"cell": {"a": 12.885, "b": 6.112, "c": 7.705, "beta": 107.15}, "sites": [["La", "2a", 0, 0, 0], ["La", "4i", 0.3083, 0, 0.1437], ["La", "4i", 0.3067, 0, 0.6647], ["Rh", "4h", 0, 0.2453, 0.5], ["O", "4i", 0.0004, 0, 0.6668], ["O", "4i", 0.4989, 0, 0.6691], ["O", "8j", 0.1542, 0.2481, 0.0783], ["O", "8j", 0.1581, 0.2617, 0.5783]], "relaxed_in": "r²SCAN", "starting_structure": "a calculated one from the Alexandria database"}, "values": {"magnetic_order": "antiferromagnetic", "kind_of_order_is_decided_in_this_method": true, "net_moment_μB_per_formula_unit": 0.0, "site_moments_μB": {"Rh": [0.68, -0.68], "O2": [0.08, -0.08], "O4": [0.15, -0.15]}, "list_of_orders": [{"order": "the ground state's order (spins opposed in all of the Rh–Rh pairs at 2.99 Å, half at 6.46 Å and none at 7.71 Å)", "energy_meV_per_magnetic_atom": -3.0}, {"order": "spins opposed in all of the Rh–Rh pairs at 2.99 Å, half at 6.46 Å and all at 7.71 Å", "energy_meV_per_magnetic_atom": -2.9}, {"order": "spins opposed in none of the Rh–Rh pairs at 2.99 Å, all at 6.46 Å and none at 7.71 Å", "energy_meV_per_magnetic_atom": -0.4}, {"order": "spins opposed in none of the Rh–Rh pairs at 2.99 Å, all at 6.46 Å and all at 7.71 Å", "energy_meV_per_magnetic_atom": -0.3}, {"order": "parallel spins", "energy_meV_per_magnetic_atom": 0}]}, "ground_state": {"method": "r²SCAN", "program": "dft", "energy_above_hull_meV_per_atom": 0}, "notes_on_the_results": {"notes": ["By their coarse meshes of k-points, the list's energies can be several meV off.", "Spins are opposed in all of the Rh–Rh pairs at 3.00 Å and in none at 3.11 Å. The spins form (110) layers 2.8 Å apart, two up and two down.", "This is the lowest state found from 14 collinear starts. The list's distances and energies, per Rh, are from rougher runs with fewer k-points, on the structure relaxed from parallel spins. With the two compared states relaxed and with the full k-points, this state lies 6.4 meV per Rh below parallel spins. The list leaves out further states, from +0.8 up.", "Without a U, the gap in r²SCAN of a compound with moments on an open d shell can be several times too narrow.", "The ground state leaves out spin–orbit coupling, which is strong on Rh, and can change or remove the moments, and with them the order and any gap."]}}